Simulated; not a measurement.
{"formula": "Y4AlSb", "space_group": "F-43m", "property": "magnetic ground state among collinear orders", "method": {"name": "r²SCAN", "program": "dft", "known_error": "On metals with no moment on V to Ni or in an f shell in our tests, it told rightly whether a magnet has a net moment or is an antiferromagnet in 4 of 7, gave moments to 7 of 18 that have no magnetic order, and made weak magnets' moments several times too large. Its competing phases and elements may have used any of our builds. Put on one zero, their energies agreed within 0.13 meV per atom in nine of ten, but about one magnetic run in fifty ended in another state."}, "notes": ["The moments are spins alone, and a site's is that within a sphere whose radius is about 0.4 of its atom's shortest bond.", "A label such as Y1 counts that element's sites, in the structure's order.", "The values with spin–orbit coupling rest on a further run, with no atom moved and the spins started along c. All the others leave it out."], "caution": "Some of these results are doubtful; see the notes after them.", "structure": {"cell": {"a": 13.976}, "sites": [["Y", "16e", 0.1232, 0.1232, 0.1232], ["Y", "24f", 0.3125, 0, 0], ["Y", "24g", 0.5568, 0.25, 0.25], ["Al", "16e", 0.3418, 0.3418, 0.3418], ["Sb", "16e", 0.9002, 0.9002, 0.9002]], "relaxed_in": "r²SCAN", "starting_structure": "a calculated one from the Alexandria database"}, "values": {"magnetic_order": "ferromagnetic", "kind_of_order_is_decided_in_this_method": false, "net_moment_μB_per_formula_unit": 0.65, "magnetisation_T": 0.044, "site_moments_μB": {"Y1": 0.04, "Y2": 0.14, "Al": 0.06}, "spin_polarisation_at_fermi_level_percent": -14, "with_spin_orbit": {"sizes_of_spin_moments_μB": {"Y": {"from": 0.02, "to": 0.15}}, "net_spin_moment_μB_per_formula_unit": 0.78}, "without_it_on_the_same_k_points": {"sizes_of_spin_moments_μB": {"Y": {"from": 0.02, "to": 0.15}}, "net_spin_moment_μB_per_formula_unit": 0.78}, "list_of_orders": [{"order": "parallel spins", "energy_meV_per_magnetic_atom": 0}, {"order": "spins opposed in none of the Y2–Y2 pairs at 5.24 Å and half at 6.18 Å", "energy_meV_per_magnetic_atom": 0.9}, {"order": "spins opposed in all of the Y2–Y2 pairs at 5.24 Å", "energy_meV_per_magnetic_atom": 16.2}, {"order": "no moments", "energy_meV_per_magnetic_atom": 22}]}, "ground_state": {"method": "r²SCAN", "program": "dft", "energy_above_hull_meV_per_atom": 75}, "notes_on_the_results": {"notes": ["By their coarse meshes of k-points, the list's energies can be several meV off.", "The polarisation is averaged over about 0.1 eV, and is negative since it favours the minority spin.", "The magnetic order is undecided, since the lowest states are too close to rank with confidence. One of them has opposed spins and no net moment, and the values are for another. DFT often gives a metal weak moments that the real one lacks, so this one's may not be real.", "No state is clearly lower than this one, of those found from ten collinear starts. The list's distances and energies, per magnetic atom, are from rougher runs with fewer k-points, on the structure relaxed from parallel spins. With the full k-points, and relaxed only where that promised a gain, the best other state lies 1.3 meV per magnetic atom higher. One rougher run, whose opposed spins are slight within the atomic spheres, ended 2.1 meV per magnetic atom above parallel spins, and isn't counted among the other states. The atoms that count as magnetic here are 3/8 of the Y."]}}